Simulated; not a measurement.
{"film": "amorphous In–Ga–Zn oxide (In:Ga:Zn = 2:1:1)", "defect": "two H in an oxygen vacancy", "method": "Plane-wave PAW DFT in VASP 6.6.1, with the potentials In_d, Ga_d_GW, Zn, O and H, at 450 eV, in a periodic amorphous cell of about 72 metal atoms, made self-consistent at the one k-point (¼, ¼, ¼). Each run begins with a rough one in PBEsol, which in a charged cell gives a BRMIX warning, as it starts from neutral atoms. Every run is a single point at a structure that r²SCAN relaxed in our DFT code, in a cell that a learned potential had quenched. A defect's structure is a minimum from a search about one site. It needn't be the lowest there, nor its charge the stable one. The cell has one defect for about 100 O, and a uniform background cancels any charge. Its O are matched to the perfect film's by the least movement, which also names any vacant site, and a distance from the defect is from the nearest of that site and its H. r²SCAN and LAK are meta-GGAs, and HSE06 is a screened hybrid. A shift is a core electron's binding energy, as XPS sees it, less its element's mean in the perfect cell. An initial-state shift has no hole, and is that of the depth of r²SCAN's 1s level, for the metals too. A shift with the hole comes from the cost in total energy of taking an electron from one atom's O 1s, In 3d, Ga 2p or Zn 2p shell and out of the cell, while the valence electrons relax, without spin, and the atoms and the other core electrons are held. That cost less the 1s level's depth is set against its mean over eight O, or two atoms of that metal, drawn at random from the perfect cell, and the difference is added to the initial-state shift. A defect's cell is aligned with the perfect one on the levels of the half of the atoms that lie furthest from the defect. The atoms described are any hydroxyl's O, the nearest metal to any H on metal and, where electrons are trapped, the nearby metal or pair of metals whose spheres gain most s electrons in r²SCAN. Beside an H, those must also match the metals that hold the electrons in our DFT code. If that leaves no O or no metal, the most changed one is added, which is that within 4 Å whose 1s level the defect moves most, up or down. In, Ga and Zn count as bonded to O within 2.65, 2.35 and 2.5 Å, and to H within 2.45, 2.2 and 2.25, and H to O within 1.3. Sites with no such form, which can be most of them, give no value. Two sites that lead to one form count once, and a quantity is over those that have it in all its methods.", "film's_making": "The film is modelled by 8 cubic, periodic and stoichiometric cells of 171 atoms, with no surface and no hydrogen of their own. A learned potential cooled each from a melt, at 10 K/ps from 1,900 to 700 K, at no pressure. r²SCAN relaxed the cells to zero pressure, though a cube keeps a shear stress of about 1 GPa, and aged them: it put a vacancy (neutral, and +2) or a proton at each O, or a hydride beside each metal atom, relaxed, undid that and relaxed again, and kept any form that was over 0.04 eV lower with no O–O or metal–metal bond. A wider search can still find lower ones. A sputtered or ALD film isn't made so, and its structure may differ.", "known_errors": "An initial-state shift can have the wrong sign beside a defect: in our first 450 or so defects, r²SCAN's hole added 0.4 to 1.0 eV at a hydroxyl, and took 0.3 to 1.0 eV from a metal with trapped electrons, 0.2 ± 0.1 from a hydride's metal and 0.1 ± 0.2 from an O beside a vacancy. Beside a charged defect that was alone, with no free carriers, the shifts would be roughly 0.2 eV higher for each positive charge and lower for each negative one, which can be 100% of them, and that isn't added. The few drawn atoms leave the zero of the shifts with a hole unsure by about 0.04 eV, or 8% of a shift of 0.5 eV. In five defects' cells, a cutoff of 600 eV or four k-points moved r²SCAN's shifts by at most 0.01 eV, or 2% of their mean size. Between gases, such shifts were within about 5% of those of PySCF with all electrons, though each metal had only two or three gases. No larger cell was tried, and no second code has repeated a film.", "lab_check": "Against hydroxyls' measured O 1s shifts in eight crystalline hydroxides and oxyhydroxides, r²SCAN's were 14% (0.16 eV) off on average, mostly too small, which passes our bar of 25%. LAK's and HSE06's were 12% off. In amorphous InGaZnO₄, ZnGa₂O₄ and ZnAl₂O₄, seven separations of O 1s from a metal's line, less the same in that metal's own oxide, were 92% (0.23 eV) off in r²SCAN, which misses that bar, though the sources themselves scatter by 0.1 to 0.3 eV. The shifts of metal–metal bonds in GaSe and InSe had the right sign and were 33% too small, but are too few for a test. No shift at a vacancy or a hydride was checked.", "summary_of": "XPS shifts", "density_g/cm³": 6.1, "cells": 8, "the Ga 2p shift of the nearest metal to an H on metal at charge 0, with the hole, in eV": {"values": 4, "how_many_of_those_are_of_a_form_that": {"leaves a lasting rearrangement of the film": 2}, "mean": {"r²SCAN": -0.02, "LAK": -0.02, "HSE06": -0.02}, "standard_deviation": {"r²SCAN": 0.23, "LAK": 0.24, "HSE06": 0.25}, "least": {"r²SCAN": -0.28, "LAK": -0.29, "HSE06": -0.31}, "most": {"r²SCAN": 0.28, "LAK": 0.29, "HSE06": 0.3}}, "the In 3d shift of the nearest metal to an H on metal at charge 0, with the hole, in eV": {"values": 8, "how_many_of_those_are_of_a_form_that": {"leaves a lasting rearrangement of the film": 2}, "mean": {"r²SCAN": 0.2, "LAK": 0.21, "HSE06": 0.21}, "standard_deviation": {"r²SCAN": 0.22, "LAK": 0.22, "HSE06": 0.23}, "least": {"r²SCAN": -0.14, "LAK": -0.14, "HSE06": -0.14}, "most": {"r²SCAN": 0.64, "LAK": 0.64, "HSE06": 0.68}, "mean_by_the_atom's_neighbours,_or_for_a_hydroxyl's_H_by_its_O's": {"4 O and 1 H (5 values)": {"r²SCAN": 0.28, "LAK": 0.29, "HSE06": 0.29}, "5 O and 1 H (3 values)": {"r²SCAN": 0.08, "LAK": 0.08, "HSE06": 0.09}}}, "the O 1s shift of a hydroxyl's O at charge +2, with the hole, in eV": {"values": 8, "how_many_of_those_are_of_a_form_that": {"leaves a lasting rearrangement of the film": 1}, "mean": {"r²SCAN": 1.68, "LAK": 1.83, "HSE06": 1.7}, "standard_deviation": {"r²SCAN": 0.36, "LAK": 0.36, "HSE06": 0.37}, "least": {"r²SCAN": 1.2, "LAK": 1.33, "HSE06": 1.2}, "most": {"r²SCAN": 2.13, "LAK": 2.27, "HSE06": 2.13}}, "the O 1s shift of the most changed O within 4 Å at charge 0, with the hole, in eV": {"values": 8, "how_many_of_those_are_of_a_form_that": {"leaves a lasting rearrangement of the film": 2}, "mean": {"r²SCAN": 0.03, "LAK": 0.01, "HSE06": 0.03}, "standard_deviation": {"r²SCAN": 0.36, "LAK": 0.37, "HSE06": 0.38}, "least": {"r²SCAN": -0.5, "LAK": -0.54, "HSE06": -0.5}, "most": {"r²SCAN": 0.63, "LAK": 0.63, "HSE06": 0.67}}, "the Zn 2p shift of the nearest metal to an H on metal at charge 0, with the hole, in eV": {"values": 4, "mean": {"r²SCAN": 0.36, "LAK": 0.36, "HSE06": 0.37}, "standard_deviation": {"r²SCAN": 0.15, "LAK": 0.17, "HSE06": 0.15}, "least": {"r²SCAN": 0.17, "LAK": 0.2, "HSE06": 0.17}, "most": {"r²SCAN": 0.54, "LAK": 0.59, "HSE06": 0.55}}, "the change from the perfect film in the mean initial-state shift of the O other than a hydroxyl's within 4 Å of the defect at charge +2, in eV": {"values": 8, "how_many_of_those_are_of_a_form_that": {"leaves a lasting rearrangement of the film": 1}, "mean": {"r²SCAN": 0.17}, "standard_deviation": {"r²SCAN": 0.06}, "least": {"r²SCAN": 0.06}, "most": {"r²SCAN": 0.27}}, "the change from the perfect film in the mean initial-state shift of the O within 4 Å of the defect at charge 0, in eV": {"values": 8, "how_many_of_those_are_of_a_form_that": {"leaves a lasting rearrangement of the film": 2}, "mean": {"r²SCAN": 0.02}, "standard_deviation": {"r²SCAN": 0.12}, "least": {"r²SCAN": -0.2}, "most": {"r²SCAN": 0.16}}, "the change from the perfect film in the number of the cell's O other than a hydroxyl's with an initial-state shift of over +0.8 eV at charge +2": {"values": 8, "how_many_of_those_are_of_a_form_that": {"leaves a lasting rearrangement of the film": 1}, "mean": {"r²SCAN": 0.5}, "standard_deviation": {"r²SCAN": 1.31}, "least": {"r²SCAN": -2.0}, "most": {"r²SCAN": 2.0}}, "the change from the perfect film in the number of the cell's O with an initial-state shift of over +0.8 eV at charge 0": {"values": 8, "how_many_of_those_are_of_a_form_that": {"leaves a lasting rearrangement of the film": 2}, "mean": {"r²SCAN": -0.12}, "standard_deviation": {"r²SCAN": 1.13}, "least": {"r²SCAN": -2.0}, "most": {"r²SCAN": 2.0}}}